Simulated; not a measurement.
{"formula": "LiZnN", "space_group": "F-43m", "property": "the band gap in LAK, TASK, mTASK or HLE17, semilocal stand-ins for a hybrid", "method": {"name": "a meta-GGA made for gaps, starting from the crystal as relaxed in r²SCAN", "program": "VASP 6.6.1", "settings": {"functional": "HLE17"}, "run_in": "HLE17", "in_general": "Each meta-GGA is self-consistent on the ground state's structure and magnetic order, without spin–orbit coupling. In our tests against measured gaps, mean errors for s–p semiconductors and wide-gap insulators were: TASK +0.1 and −0.5 eV, mTASK +0.4 and +0.5, LAK −0.2 and −2.4, HLE17 −0.3 and −1.7, and r²SCAN −0.6 and −2.5. All were low for oxides with empty d shells, and TASK averaged −0.7 in oxides and fluorides. VASP gives the levels, and our own scripts find the band edges. Any check in GPAW calls Libxc through a wrapper of our own for LAK and HLE17, and makes some of its PAW files afresh.", "caveats": ["HLE17's authors scaled its exchange and correlation empirically, partly to match semiconductors' measured band gaps, and this crystal may have been among those used."]}, "values": {"band_gap_in_HLE17_in_eV": 1.27, "excess_of_the_least_direct_gap_over_the_band_gap_in_HLE17_in_eV": 0}, "structure": {"cell": {"a": 4.863}, "sites": [["Li", "4a", 0, 0, 0], ["Zn", "4b", 0.5, 0.5, 0.5], ["N", "4c", 0.25, 0.25, 0.25]], "relaxed_in": "r²SCAN", "starting_structure": "a measured one from the Crystallography Open Database"}, "notes_on_the_results": {"notes": ["Band gap in HLE17, by VASP, on the structure that r²SCAN gave: 1.27 eV, direct, at Γ.", "Band gap in r²SCAN itself, by our DFT code in the ground state: 1.05 eV, direct, at Γ."]}, "run_times": {"this_calculation": ["VASP, HLE17 ground state and band-edge search (3 atoms, 7×7×7 k-mesh): 38 s on 16 vCPUs (AMD EPYC)."]}}